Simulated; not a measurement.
{"formula": "Li4TlBiO6", "space_group": "C2", "property": "relaxed structure and formation energy", "method": {"name": "r²SCAN", "program": "dft", "known_error": "On oxides and halides in our tests, it missed measured formation enthalpies by 0.07 eV per atom and volumes by 1% on average. Its competing phases and elements may have used any of our builds. Put on one zero, their energies agreed within 0.13 meV per atom in nine of ten, but about one magnetic run in fifty ended in another state."}, "notes": ["A learned potential took the relaxation's first steps, and DFT finished it. No distortion of lower symmetry was looked for, except any that an order of spins or orbitals brings, so the crystal may be unstable against one.", "The values with spin–orbit coupling rest on a further run, with no atom moved. All the others leave it out. In our tests on four compounds of Pb, formation energies lay 0.12 eV per atom below measured enthalpies on average without the coupling, and 0.03 below with it.", "The hull is built from a list of measured and predicted phases of these elements, in the same method. Most of those were relaxed by a learned potential and then loosely by DFT, which in a few left the potential's cell as it was.", "Without spin–orbit coupling, which lowers free atoms of Tl, Pb, Bi and Po, the cohesive energy is too high.", "A label such as Li1 counts that element's sites, in the structure's order.", "The formation energy is relative to bcc Li, hcp Tl, rhombohedral Bi and O₂ molecules.", "Our list of phases has no other structure of this formula, so none was compared.", "The gap in r²SCAN is typically 20 to 30% too narrow, by our tests."], "structure": {"cell": {"a": 5.481, "b": 9.543, "c": 5.304, "beta": 109.8}, "sites": [["Li", "2a", 0, 0, 0], ["Li", "2a", 0, 0.3055, 0], ["Li", "2a", 0, 0.6429, 0], ["Li", "2b", 0, 0.1548, 0.5], ["Tl", "2b", 0, 0.8228, 0.5], ["Bi", "2b", 0, 0.4894, 0.5], ["O", "4c", 0.238, 0.4951, 0.2626], ["O", "4c", 0.2335, 0.3332, 0.7471], ["O", "4c", 0.2388, 0.6464, 0.7502]], "relaxed_in": "r²SCAN", "before_relaxation": {"source": "a calculated one from the Open Quantum Materials Database", "space_group": "C2", "cell": {"a": 5.496, "b": 9.501, "c": 5.308, "beta": 110.34}, "sites": [["Li", "2a", 0, 0, 0], ["Li", "2a", 0, 0.3163, 0], ["Li", "2a", 0, 0.6518, 0], ["Li", "2b", 0, 0.1563, 0.5], ["Tl", "2b", 0, 0.8237, 0.5], ["Bi", "2b", 0, 0.4895, 0.5], ["O", "4c", 0.235, 0.4955, 0.2567], ["O", "4c", 0.2364, 0.3313, 0.7525], ["O", "4c", 0.2448, 0.6474, 0.7525]]}}, "values": {"formation_energy_eV_per_atom": -1.524, "energy_above_hull_meV_per_atom": 19, "cohesive_energy_eV_per_atom": 3.83, "band_gap_eV": 1.87, "gap_is_direct": false, "least_direct_gap_eV": 2.05, "density_g_per_cm3": 6.83, "volume_Å3_per_atom": 10.88, "magnetic_order": "none", "formation_energy_with_spin_orbit_eV_per_atom": -1.479, "band_gap_with_spin_orbit_eV": 1.87, "least_direct_gap_with_spin_orbit_eV": 2.04, "dimensions_of_bonding": 3, "is_polar": true, "nearest_neighbours_Å": {"Bi–O": 2.1, "Li–O": 2.1, "Tl–O": 2.26}, "neighbours": {"Li1, Li2 and Li4": "6 O at 2.11 to 2.38 Å [LiO₆ octahedron, uneven bonds, angles 81 to 97°]", "Li3": "6 O (2 at 2.10, 2 at 2.15 and 2 at 2.43 Å) [LiO₆ octahedron, uneven bonds, angles 83 to 95°]", "Tl": "6 O (2 at 2.26 and 4 at 2.27 Å) [TlO₆ octahedron, angles 83 to 95°]", "Bi": "6 O (2 at 2.10, 2 at 2.11 and 2 at 2.13 Å) [BiO₆ octahedron]", "O1": "4 Li at 2.10 to 2.38 Å, 1 Bi at 2.10 Å and 1 Tl at 2.26 Å", "O2": "1 Bi at 2.11 Å, 4 Li at 2.16 to 2.43 Å and 1 Tl at 2.27 Å", "O3": "4 Li at 2.11 to 2.26 Å, 1 Bi at 2.13 Å and 1 Tl at 2.27 Å"}, "shortest_distances_of_other_pairs_Å": {"Li–Li": 2.92, "Li–Bi": 3.03, "Li–Tl": 3.11, "Tl–Bi": 3.17}, "lowest_mixture_of_other_formulas": [{"formula": "Li3BiO4", "space_group": "P4_2/mnm", "share_of_atoms": 0.667, "formation_energy_eV_per_atom": -1.675, "structure_is_from": "the Materials Project"}, {"formula": "LiTlO2", "space_group": "P4/nmm", "share_of_atoms": 0.333, "formation_energy_eV_per_atom": -1.279, "structure_is_from": "our own calculations"}], "energy_above_that_mixture_meV_per_atom": 19}, "notes_on_the_results": {"notes": ["Through their 6 O, Li1 to Li3 each share edges with 8 Li, 2 Tl and 2 Bi, and corners with 2 Li (Li–O–Li 173 to 178°), 2 Tl and 2 Bi. Through its 6 O, Li4 shares edges with 6 Li, 3 Tl and 3 Bi, and corners with 6 Li (Li–O–Li 173 to 178°). Through its 6 O, Tl shares edges with 9 Li and 3 Bi, and corners with 6 Li. Through its 6 O, Bi shares edges with 9 Li and 3 Tl, and corners with 6 Li.", "The relaxed crystal is itself among the listed phases, one from OQMD.", "No moments survive from a start with parallel spins.", "The band gap is indirect, from the zone-boundary point k = (0, 1, 0) to Γ. The least direct gap lies at Γ. Here k is in the reciprocal axes of the conventional cell."]}, "run_times": {"relaxation_and_ground_state": ["The learned potential PET-MAD, first guess at the structure, which DFT may not use (12 atoms): 11 s on 4 vCPUs (AMD EPYC).", "r²SCAN single point, 3 runs (12 atoms): from 12 s (48 k-points) to 35 s (288 k-points) on 4 vCPUs (Intel Xeon), summing to 68 s.", "r²SCAN relaxation (12 atoms, 80 k-points, 7 steps): 29 s on 4 vCPUs (Intel Xeon).", "r²SCAN single point with band energies (12 atoms, 80 k-points, bands at 146 k-points): 20 s on 16 vCPUs (Intel Xeon).", "r²SCAN single point with band energies, 2 runs (12 atoms, 80 k-points): 13 s (bands at 10 k-points) and 22 s (bands at 26 k-points) on 4 vCPUs (Intel Xeon).", "r²SCAN+SOC single point with band energies (12 atoms, 48 k-points, bands at 13 k-points): 10 s on 16 vCPUs (AMD EPYC).", "Together these used 18 vCPU-minutes."]}}